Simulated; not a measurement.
{"series": "ScI* + H* → Sc* + HI*, on the clean faces of conductors", "what_changes": "the face", "about": "These values are gathered from the members' own records, and the series may have further members that aren't given here. A pair of members is compared in the methods that have both. The methods disagree on it if two put it in opposite orders, each by more than any stated margin, and it's otherwise too close to tell if one is within that margin. Signs are counted likewise. A percentage is null where the mean size is within the margin. Agreement between methods doesn't show that they're right.", "quantities": [{"quantity": "the reaction's energy, in eV", "methods_and_checks": ["Plane-wave PAW DFT. rev-vdW-DF2 made the structures and vibrations, from starts that learned potentials proposed, and r²SCAN+rVV10, optB88-vdW and RPBE are single points on those structures. optB88-vdW is close kin to rev-vdW-DF2, so their agreement shows little, and RPBE has no dispersion, so it binds large fragments too weakly. A star marks what is adsorbed. Each fragment is alone in its cell on a clean face, where a film that grows is crowded and rough. Energies are electronic, with no zero-point energy unless they say so. Against 9 binding energies of H, O and small molecules on Ru, Rh and Ir, derived from measurements, the mean absolute error was 0.33 eV (29% of the mean size) in rev-vdW-DF2, 0.49 (43%) in r²SCAN+rVV10, 0.33 (29%) in optB88-vdW and 0.29 (25%) in RPBE. In rev-vdW-DF2, all of them were too strong. RPBE's error is mostly that of NH₃ and two alkanes, which it binds too weakly or not at all. In rev-vdW-DF2, 7 differences between them of over 0.2 eV (0.61 on average) were 25% off, and 100% had the right sign. So rev-vdW-DF2 missed our pass mark (0.2 eV and 25%, with differences under 50% off and 85% right in sign). Trends between faces are barely tested. No measured case had a halogen, a precursor or a large ligand, or was on Mo or a compound. In all 26 whole reactions that were checked against tabulated enthalpies (of metal halides, carbonyls and RuO₄), all four methods put the way from the gaseous precursor to the film too far uphill, by a mean 1.6 to 1.9 eV a molecule (47% to 57% of the mean size). Their spread doesn't show this error, and how it's shared among the steps is unknown."], "members": [{"member": "Al₃Sc(111)", "rev-vdW-DF2": 2.66, "r²SCAN+rVV10": 2.92, "optB88-vdW": 2.73, "RPBE": 2.6}, {"member": "ScSi(010)", "rev-vdW-DF2": 2.77, "r²SCAN+rVV10": 3.17, "optB88-vdW": 2.87, "RPBE": 2.86}], "agreement": {"margin": 0.05, "all methods but RPBE": {"on_each_member's_sign": {"agree": 2, "disagree": 0}, "on_each_pair's_order": {"agree": 1, "disagree": 0}}, "all methods": {"on_each_member's_sign": {"agree": 2, "disagree": 0}, "on_each_pair's_order": {"agree": 1, "disagree": 0}}, "r²SCAN+rVV10 against rev-vdW-DF2": {"on_each_member's_sign": {"agree": 2, "disagree": 0}, "on_each_pair's_order": {"agree": 1, "disagree": 0}, "mean_difference": 0.33, "mean_absolute_difference_as_percent_of_the_mean_size": 12.2, "mean_absolute_difference_in_changes_between_members_as_percent_of_their_mean_size": 127.3}, "optB88-vdW against rev-vdW-DF2": {"on_each_member's_sign": {"agree": 2, "disagree": 0}, "on_each_pair's_order": {"agree": 1, "disagree": 0}, "mean_difference": 0.085, "mean_absolute_difference_as_percent_of_the_mean_size": 3.1, "mean_absolute_difference_in_changes_between_members_as_percent_of_their_mean_size": 27.3}, "RPBE against rev-vdW-DF2": {"on_each_member's_sign": {"agree": 2, "disagree": 0}, "on_each_pair's_order": {"agree": 1, "disagree": 0}, "mean_difference": 0.015, "mean_absolute_difference_as_percent_of_the_mean_size": 2.8, "mean_absolute_difference_in_changes_between_members_as_percent_of_their_mean_size": 136.4}}}, {"quantity": "the barrier, as the rise from the reactants to the highest of them, the top and the products, in eV", "methods_and_checks": ["Plane-wave PAW DFT. rev-vdW-DF2 made the structures and vibrations, from starts that learned potentials proposed, and r²SCAN+rVV10, optB88-vdW and RPBE are single points on those structures. optB88-vdW is close kin to rev-vdW-DF2, so their agreement shows little, and RPBE has no dispersion, so it binds large fragments too weakly. A star marks what is adsorbed. Each fragment is alone in its cell on a clean face, where a film that grows is crowded and rough. Energies are electronic, with no zero-point energy unless they say so. Against 15 barriers of small molecules on Ru, Rh, Ir and NiAl, derived from measurements (three are those of functionals that match molecular beams, one of them RPBE), the mean absolute error was 0.41 eV (46% of the mean size) in rev-vdW-DF2, 0.50 (55%) in r²SCAN+rVV10, 0.35 (39%) in optB88-vdW and 0.16 (18%) in RPBE. On average rev-vdW-DF2 put the 7 from the gas 0.56 eV (77%) too low, the 5 splittings on the surface 0.29 eV (31%) too low and the 3 recombinations 0.28 eV (22%) too high. In rev-vdW-DF2, 29 differences between them of over 0.2 eV (0.87 on average) were 58% off, and 86% had the right sign. So rev-vdW-DF2 missed our pass mark (0.2 eV and 25%, with differences under 50% off and 85% right in sign). RPBE met it. Trends between faces are barely tested. No measured case had a halogen, a precursor or a large ligand, or was on Mo or a silicide. In all 26 whole reactions that were checked against tabulated enthalpies (of metal halides, carbonyls and RuO₄), all four methods put the way from the gaseous precursor to the film too far uphill, by a mean 1.6 to 1.9 eV a molecule (47% to 57% of the mean size). Their spread doesn't show this error, and how it's shared among the steps is unknown."], "members": [{"member": "Al₃Sc(111)", "note": "On the lowest proposed path DFT found no saddle, and its products relaxed straight back to the reactants. The path may rise further, so the barrier is a lower bound for it.", "rev-vdW-DF2": 2.66, "r²SCAN+rVV10": 2.92, "optB88-vdW": 2.73, "RPBE": 2.6}, {"member": "ScSi(010)", "note": "The saddle's mode hardly changes the reacting Sc–I or I–H distance, so it's mainly another motion, such as a turn, a slide or an approach to the slab. The minimum just before the top, with the reactants side by side, lies 0.59 eV below them apart, so the barrier from there is that much higher.", "rev-vdW-DF2": 2.8, "r²SCAN+rVV10": 3.2, "optB88-vdW": 2.9, "RPBE": 2.95}], "agreement": {"margin": 0.05, "all methods but RPBE": {"on_each_member's_sign": {"agree": 2, "disagree": 0}, "on_each_pair's_order": {"agree": 1, "disagree": 0}}, "all methods": {"on_each_member's_sign": {"agree": 2, "disagree": 0}, "on_each_pair's_order": {"agree": 1, "disagree": 0}}, "r²SCAN+rVV10 against rev-vdW-DF2": {"on_each_member's_sign": {"agree": 2, "disagree": 0}, "on_each_pair's_order": {"agree": 1, "disagree": 0}, "mean_difference": 0.33, "mean_absolute_difference_as_percent_of_the_mean_size": 12.1, "mean_absolute_difference_in_changes_between_members_as_percent_of_their_mean_size": 100.0}, "optB88-vdW against rev-vdW-DF2": {"on_each_member's_sign": {"agree": 2, "disagree": 0}, "on_each_pair's_order": {"agree": 1, "disagree": 0}, "mean_difference": 0.085, "mean_absolute_difference_as_percent_of_the_mean_size": 3.1, "mean_absolute_difference_in_changes_between_members_as_percent_of_their_mean_size": 21.4}, "RPBE against rev-vdW-DF2": {"on_each_member's_sign": {"agree": 2, "disagree": 0}, "on_each_pair's_order": {"agree": 1, "disagree": 0}, "mean_difference": 0.045, "mean_absolute_difference_as_percent_of_the_mean_size": 3.8, "mean_absolute_difference_in_changes_between_members_as_percent_of_their_mean_size": 150.0}}}]}